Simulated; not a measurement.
{"formula": "Rb2NpBr2Cl4", "space_group": "I4/mmm", "property": "relaxed structure and formation energy", "method": {"name": "r²SCAN+U (U = 1 eV on Np)", "program": "dft", "known_error": "On 18 oxides and halides of Np and Pu in our tests, each left out of the fit of its elements' energies, it missed measured formation enthalpies by 0.04 eV per atom on average, but, partly against estimated enthalpies, it put some halides 0.05 to 0.27 too low."}, "notes": ["A learned potential took the relaxation's first steps, and DFT finished it. No distortion of lower symmetry was looked for, except any that an order of spins or orbitals brings, so the crystal may be unstable against one.", "The values with spin–orbit coupling rest on a further run, with no atom moved and the spins started along c. All the others leave it out.", "The hull is built from a list of measured and predicted phases of these elements, in the same method. Most of those were relaxed by a learned potential and then loosely by DFT, which in a few left the potential's cell as it was.", "The energies of the metals with a U, and of O₂, F₂ and Cl₂, each have a shift that is fitted to measured formation enthalpies.", "In our tests on halides, partly against estimated enthalpies, the method favoured trivalent Np too much, by up to 0.25 eV per atom, which bears on the energy above the hull.", "The formation energy is relative to bcc Rb, Np's fitted energy, solid Br₂ and Cl₂'s fitted energy.", "Our list of phases has no other structure of this formula, so none was compared.", "The moments on neptunium are the spins alone, without the orbital moment, which opposes the spin and is usually as large or larger. The real moments on neptunium, and their order, may be quite different, or they may vanish.", "Neptunium has no stable isotope, so this crystal is radioactive.", "Its gap is called direct or indirect in the zone of the magnetic cell, which is twice as large as the crystal's primitive cell and folds its bands.", "The formation energy isn't corrected for spin–orbit coupling.", "In our tests on NpO₂ and PuO₂, the gap in r²SCAN+U was 0.9 to 1.4 eV too narrow (against the measured gaps in McCleskey et al., J. Appl. Phys. 113, 013515, 2013).", "With spin–orbit coupling a gap in r²SCAN+U is usually too narrow, so it needn't be nearer the real one than the gap without.", "r²SCAN+U can choose the wrong magnetic order, or give one to a crystal that really has none."], "caution": "Some of these results are doubtful; see the notes after them.", "values": {"formation_energy_eV_per_atom": -2.107, "energy_above_hull_meV_per_atom": 7, "band_gap_eV": 2.47, "gap_is_direct": true, "least_direct_gap_eV": 2.47, "density_g_per_cm3": 3.9, "volume_Å3_per_atom": 33.61, "magnetic_order": "antiferromagnetic", "kind_of_order_is_decided_in_this_method": false, "net_moment_μB_per_formula_unit": 0.0, "band_gap_with_spin_orbit_eV": 2.25, "dimensions_of_bonding": 3, "is_polar": false, "nearest_neighbours_Å": {"Np–Cl": 2.6, "Np–Br": 2.78, "Rb–Br": 3.74}, "neighbours": {"Rb": "4 Br at 3.74 Å and 8 Cl at 3.78 Å [RbBr₄Cl₈ cuboctahedron]", "Np": "4 Cl at 2.60 Å and 2 Br at 2.78 Å [NpCl₄Br₂ octahedron]", "Br": "1 Np at 2.78 Å and 4 Rb at 3.74 Å", "Cl": "1 Np at 2.60 Å and 4 Rb at 3.78 Å"}, "lowest_mixture_of_other_formulas": [{"formula": "Rb2NpCl6", "space_group": "P2_1/c", "share_of_atoms": 0.667, "formation_energy_eV_per_atom": -2.239, "structure_is_from": "Alexandria"}, {"formula": "Rb2NpBr6", "space_group": "P4/mnc", "share_of_atoms": 0.333, "formation_energy_eV_per_atom": -1.866, "structure_is_by_analogy": true}], "energy_above_that_mixture_meV_per_atom": 7}, "structure": {"cell": {"a": 7.473, "c": 10.831}, "sites": [["Rb", "4d", 0, 0.5, 0.25], ["Np", "2a", 0, 0, 0], ["Br", "4e", 0, 0, 0.2562], ["Cl", "8h", 0.2458, 0.2458, 0]], "relaxed_in": "r²SCAN+U (U = 1 eV on Np)", "before_relaxation": {"source": "a calculated one from the Alexandria database", "space_group": "I4/mmm", "cell": {"a": 7.622, "c": 11.025}, "sites": [["Rb", "4d", 0, 0.5, 0.25], ["Np", "2a", 0, 0, 0], ["Br", "4e", 0, 0, 0.2528], ["Cl", "8h", 0.2412, 0.2412, 0]]}}, "notes_on_the_results": {"notes": ["The magnetic order is undecided, since the lowest states are too close to rank with confidence. The spins lie 7.5 Å or more apart and hardly couple, so they would be paramagnetic at all but the lowest temperatures.", "The gap depends on the order: in r²SCAN+U and on the same k-points, another state, with a net moment of 3.0 μB per formula unit, has a gap that is 0.17 eV narrower.", "Occupations of the f shells' natural orbitals, out of 1 for each spin, with U = 1 eV on Np: Np, majority 1.00 × 3, 0.15 × 3, 0.00 and minority 0.10 × 3, 0.03 × 3, 0.00. These 5f orbitals are found without spin–orbit coupling, which would mix them, so the real states are combinations of them.", "The electrons with a U may settle in several states, and this is the lowest that a search found in this cell."]}, "run_times": {"relaxation_and_ground_state": ["The learned potential PET-OMat, first guess at the structure, which DFT may not use (9 atoms): 16 s on 4 vCPUs (Intel Xeon).", "r²SCAN+U single point, 12 runs: from 5 s (9 atoms, 3×3×3 k-mesh, light settings) to 32 s (9 atoms, 128 k-points, spin-polarised) on 4 vCPUs, summing to 3.9 min.", "r²SCAN+U single point, 2 runs (18 atoms, spin-polarised): 17 s (64 k-points) and 21 s (32 k-points, light settings) on 16 vCPUs (Intel Xeon).", "r²SCAN+U search for the lowest filling of the orbitals, 2 runs (spin-polarised, light settings): 10 s (18 atoms, 4 k-points) and 21 s (9 atoms, 2×2×2 k-mesh) on 4 vCPUs (AMD EPYC).", "r²SCAN+U relaxation (9 atoms, 3×3×3 k-mesh, spin-polarised, 6 steps): 56 s on 4 vCPUs (Intel Xeon).", "r²SCAN+U single point with band energies, 4 runs (18 atoms, spin-polarised): from 14 s (18 k-points, bands at 10 k-points) to 35 s (64 k-points, bands at 25 k-points) on 16 vCPUs (Intel Xeon), summing to 97 s.", "r²SCAN+U+SOC single point with band energies, 2 runs (18 atoms, 18 k-points): 2.3 min (bands at 10 k-points) and 7.6 min (with a search for the band edges over many further k-points) on 16 vCPUs (Intel Xeon).", "Together these used 3.6 vCPU-hours."]}}